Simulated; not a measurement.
{"property": "migration barrier, by several methods", "host": "CdTe", "host_structure": "zinc-blende", "defect": "interstitial P", "charge": -1, "unpaired_electrons": 0, "definition": "The highest point of the lowest path that was found on which the guest can travel without end in at least one direction, counted from the defect's lowest form (a form is a relaxed local minimum), at a fixed charge and spin. As for diffusion in equilibrium, the path needn't pass through that form, though a guest that starts there has to get out of it first. The guest may take a host atom's site while that atom stays beside it (within 3.3 Å for the lowest form, unless the path has a lower one, and about 4.7 Å on the way, or 0.3 Å more in the larger cell). It leaves out the energy to form the defect, and any trapping at others. That path is r²SCAN's, for travel in all three dimensions. A rough first look in r²SCAN tried the charges +3, +1, 0 and −1. This one was taken as the lowest of those over part of the gap. It needn't be the stable one at a given Fermi level.", "in_every_method": "The structures are r²SCAN's, in fixed supercells on the host's r²SCAN lattice, and the other methods' values are at those. A method shares the doubts of those that it builds on. There is no zero-point, thermal or spin–orbit term, and the two functionals have no added dispersion term. The values are for supercells with no spin polarisation, and a state with opposite moments on two parts of the defect can be lower. A charged cell has a uniform background, and no correction, which would nearly cancel in a barrier.", "check_against_measurements": "Only the two functionals were set against measurements of anything like this defect. The search can miss a lower form or path, which no later method would mend, and a measured barrier can include trapping or be along a harder direction.", "methods": [{"method": "r²SCAN", "program": "dft", "how": "Plane-wave PAW DFT, on the host's r²SCAN lattice, with the supercell fixed and all atoms free. Forms were relaxed from many starts and joined by climbing-image elastic bands, in r²SCAN at 420 eV, in 64 sites with 2×2×2 k-points. The search then went on from its low forms and hops in 128 sites with one mean-value k-point. In all it took 111 relaxations and 86 bands in r²SCAN. r²SCAN's barrier is from single points on the deciding structures, at 520 eV with 2×2×2 k-points. Those runs were made earlier, and aren't among the times below.", "known_error": "It missed 10 loosely measured barriers of interstitials, most in nitrides, by 0.43 eV on average (at worst 1.15 too low).", "doubts": ["Some of these results are doubtful; see the notes after them."], "barrier_eV": 0.59, "notes_on_the_results": {"doubts": ["In r²SCAN, at the highest saddle, a mostly filled level lies 0.28 eV above the host's conduction edge, so with that method's gap the defect may not hold this charge there."]}}, {"method": "HSE06", "program": "dft", "how": "r²SCAN's value, plus the change from r²SCAN to HSE06 in self-consistent single points, in 64 sites at 520 eV with 2×2×2 k-points.", "known_error": "With its own structures it did about as well as r²SCAN on those.", "barrier_eV": 0.58}, {"method": "RPA+ on r²SCAN's orbitals", "program": "dft", "how": "r²SCAN's value, plus the change from r²SCAN to exact exchange with random-phase correlation and a local short-range correction, evaluated once on r²SCAN's orbitals. That is for the whole cell of 64 sites at 500 eV, without the cores' correlation, at the one k-point (½, ½, 0).", "known_error": "It wasn't checked on this sort of defect, and was no nearer than r²SCAN to other guests' measured barriers. Another k-point moved its change by up to 0.24 eV in a test with a small gap, and by 0.03 or less in four others.", "barrier_eV": 0.58, "each_run_with_its_scf": ["72.3 minutes on 32 vCPUs, with 42 GiB", "95.9 minutes on 32 vCPUs, with 42 GiB"]}, {"method": "RPA+ on HSE06's orbitals", "program": "dft", "how": "HSE06's value, plus the change from HSE06 to exact exchange with random-phase correlation and a local short-range correction, evaluated once on HSE06's orbitals. That is for the whole cell of 64 sites at 500 eV, without the cores' correlation, at the one k-point (½, ½, 0).", "known_error": "It wasn't checked on this sort of defect, and was no nearer than r²SCAN to other guests' measured barriers. Other k-points moved its change by up to 0.05 eV in five hops in Si and Ge.", "barrier_eV": 0.59, "each_run_with_its_scf": ["88.8 minutes on 60 vCPUs, with 51 GiB", "127.1 minutes on 60 vCPUs, with 51 GiB"]}, {"method": "CCSD(T) embedded in RPA+", "program": "dft", "how": "The value in RPA+ on HSE06's orbitals, plus the change when coupled cluster with singles, doubles and perturbative triples replaces it for 96 electrons on and around 1 P, 1 Te and 4 Cd, in the same cell and at the same k-point. It keeps about 8 to 11 virtual natural orbitals for each occupied one, with an MP2 correction for more. The rest of the crystal stays in RPA+.", "known_error": "It wasn't checked on this sort of defect, and was no nearer than r²SCAN to other guests' measured barriers. A larger region or more virtual orbitals moved it by up to 0.03 eV in five simple closed-shell hops.", "barrier_eV": 0.61, "each_run_with_its_scf_and_rpa": ["276.9 minutes on 60 vCPUs, with 83 GiB", "270.0 minutes on 60 vCPUs, with 83 GiB"]}], "warnings_in_those_runs": {"correlation_precision": "With these settings, the correlated method runs partly below double precision."}, "structures": {"about": "r²SCAN's places in the smaller cell, in Å, of the atoms near the change, at the minimum and then at the saddle, where like atoms are paired by nearness. The saddle needn't lie beside the minimum, so the arrows needn't show a single hop, and an atom's periodic image may be nearer to the guest than the place that is shown. A star marks CCSD(T)'s region.", "unit_cell_ang": [[6.557, 0.0, 0.0], [0.0, 6.557, 0.0], [0.0, 0.0, 6.557]], "supercell_ang": [[0.0, 0.0, 13.115], [13.115, 0.0, 0.0], [0.0, 13.115, 0.0]], "atoms": ["P* 0.00 0.00 0.00 → -0.57 -0.72 -0.53", "Te* -1.76 1.76 -0.28 → -1.07 1.60 -0.03", "Cd* 0.96 -0.96 -2.09 → 1.13 -1.08 -2.23", "Cd* -1.93 -1.21 1.13 → -2.22 -1.51 1.13", "Cd* 1.21 1.93 1.14 → 1.23 2.48 1.19", "Cd* -2.55 2.54 -2.73 → -2.29 2.48 -2.33"]}, "run_times": ["r²SCAN single point, in the DFT code, 2 runs (65 atoms): 80 s each on 16 vCPUs (AMD EPYC).", "HSE06 single point, in the DFT code, 2 runs (65 atoms): 405 to 422 s each on 16 vCPUs (AMD EPYC).", "RPA+ single point on r²SCAN's orbitals, in the DFT code, 2 runs (65 atoms): 4,339 to 5,755 s each on 32 vCPUs (AMD EPYC).", "RPA+ single point on HSE06's orbitals, in the DFT code, 2 runs (65 atoms): 5,327 to 7,628 s each on 60 vCPUs (Intel Xeon).", "CCSD(T) within RPA+ single point on HSE06's orbitals, in the DFT code, 2 runs (65 atoms): 16,201 to 16,618 s each on 60 vCPUs (Intel Xeon)."]}